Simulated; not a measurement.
{"formula": "ScBi", "space_group": "Fm-3m", "property": "phonon-limited electrical resistivity", "method": {"name": "Harmonic phonons and their coupling to the electrons by linear response in r²SCAN, without spin–orbit coupling, and then the Boltzmann equation, whose result our own script scales to the converged plasma energy", "program": "dft", "known_error": "In our tests it gave 0.35 to 1.6 times the measured resistivities of 37 compounds, and typically 0.85 times."}, "notes": ["The mesh of phonons stands for a supercell 13 Å wide. The electrons' smearing of 0.4 eV, with which the phonons were calculated, can hide a weak charge-density wave. For the sums over the Fermi surface, the phonons and their coupling were interpolated onto a much denser mesh.", "The wire is a square one along an edge of the cubic cell, whose walls scatter every electron diffusely. Wires in other directions may differ: in our two tests on cubic metals, they gave up to 7% more in NiAl, and about twice as much in ReO₃.", "Spin–orbit coupling is left out, which may matter with Bi.", "In our tests on 20 superconductors, λ in r²SCAN was typically 1.5 times the value inferred from experiment.", "The remaining notes are on the crystal's structure and ground state.", "A real form can lie above another if it is made at high pressure or temperature. DFT can also misrank two forms, as r²SCAN puts rutile above anatase, and hcp Co above bcc."], "caution": "Some of these results are doubtful; see the notes after them.", "structure": {"cell": {"a": 5.983}, "sites": [["Sc", "4a", 0, 0, 0], ["Bi", "4b", 0.5, 0.5, 0.5]], "relaxed_in": "r²SCAN+rVV10", "starting_structure": "a calculated one from the Materials Project"}, "values": {"resistivity_300K_microohm_cm": 20, "resistivity_rise_300K_percent_per_K": 0.36, "resistivity_77K_microohm_cm": 3.0, "resistivity_of_8nm_wire_along_best_of_three_axes_300K_microohm_cm": 69, "current_weighted_mean_free_path_300K_nm": 29, "drude_lifetime_300K_fs": 41, "electronic_thermal_conductivity_by_wiedemann_franz_300K_W_per_m_K": 37, "plasma_energy_eV": 2.5, "root_mean_square_fermi_speed_1e6_m_per_s": 0.65, "states_of_both_spins_at_fermi_level_per_eV_per_atom": 0.15, "electron_phonon_coupling_lambda": 0.1, "transport_electron_phonon_coupling": 0.11, "phonon_energy_below_which_half_of_the_transport_coupling_lies_meV": 23, "phonon_energy_below_which_half_of_the_resistivity_at_77K_lies_meV": 9.8}, "ground_state": {"method": "r²SCAN+rVV10", "program": "dft", "energy_above_hull_meV_per_atom": 6, "magnetic_order": "none"}, "notes_on_the_results": {"notes": ["The values aren't for the structure given, but for the one to which it relaxes again in r²SCAN without dispersion forces, where its volume is 1.4% larger.", "In μΩ cm, the resistivity is 1207 times the transport coupling, λ_tr, over the square of the plasma energy in eV, times 0.95 for how fully 300 K excites the phonons, and times 0.99 for the rest: the current favours the states that scatter least, and the bands change within kT of the Fermi level. The rise with temperature and the value at 77 K are by Ziman's formula, which at 77 K lay 10 to 80% above the full Boltzmann equation in our tests.", "The mean free path isn't scaled to the converged plasma energy, and its convergence with the mesh for the Fermi surface wasn't checked. With an eighth of the points on the mesh for the Fermi surface, the resistivity comes out 7% lower, and the wire's differs by 23%. That is usually mostly the coarser mesh's own error, and no error bar. The full mesh's density of states is within 3% of the converged one. The phonons' own mesh wasn't refined. The phonons were calculated directly at none of the wavevectors that would double the primitive cell, so an instability there could be missed.", "The remaining notes are on the crystal's structure and ground state.", "The crystal lies 6 meV per atom above another structure of this formula, one from our own calculations in space group P6_3/mmc.", "Spin–orbit coupling takes the ground state's density of states at the Fermi level from 0.16 to 0.19 per eV per atom."]}, "run_times": {"this_property": ["r²SCAN single point (2 atoms, 6×6×6 k-mesh): 4 s on 4 vCPUs (AMD EPYC).", "r²SCAN relaxation, 2 runs (2 atoms): 8 s (12×12×12 k-mesh, 4 steps) and 9 s (16×16×16 k-mesh, 2 steps) on 4 vCPUs (AMD EPYC).", "r²SCAN DFPT electron–phonon coupling with its ground state, Boltzmann resistivity and Eliashberg equations (2 atoms, 9×9×9 k-mesh, 3×3×3 q-mesh, 24×24×24 fine k- and q-mesh): 3.2 min on 16 vCPUs (AMD EPYC).", "Together these used 53 vCPU-minutes."]}}